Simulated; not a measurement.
{"formula": "MnFe6Ge6", "space_group": "Immm", "property": "Bader charges", "method": {"name": "r²SCAN, with Bader's analysis of the density", "program": "our DFT code", "known_error": "In our tests on over 100 crystals, our DFT code's and VASP's mean charges of an element differed by 0.01 e in the median, and by about 0.3 e at most, in perchlorates, where our DFT code's match a calculation with all the electrons."}, "notes": ["Sites are numbered by element in the order of the structure's list, and are given only where an element's atoms differ by 0.05 e or more.", "A Bader charge is not an oxidation state: in a salt it's usually smaller, and in an alloy it also counts how the atoms share the space.", "Our own script averages the atoms' charges, and gives any maximum of the density on a bond between two like atoms of a non-metal or metalloid to those atoms.", "Electrons between the atoms, as in an electride, count as an atom's unless the density has a maximum there.", "The remaining notes are on the crystal's structure and ground state.", "r²SCAN puts the magnetic metals Cr, Fe and Co too low in energy beside many of their compounds, so one that has been made can seem unstable, most of all where that element is among its competing phases.", "r²SCAN can give a metal moments that are too large, or that the real one lacks, and can choose the wrong order."], "structure": {"cell": {"a": 5.02, "b": 8.111, "c": 8.699}, "sites": [["Mn", "2a", 0, 0, 0], ["Fe", "4h", 0, 0.246, 0.5], ["Fe", "8k", 0.25, 0.25, 0.25], ["Ge", "4g", 0, 0.3402, 0], ["Ge", "4i", 0, 0, 0.3258], ["Ge", "4j", 0.5, 0, 0.1594]], "relaxed_in": "r²SCAN", "starting_structure": "a calculated one from the Alexandria database"}, "values": {"mean_charges_e": {"Mn": 0.83, "Fe": 0.15, "Ge": -0.29}, "charges_of_unlike_sites_e": {"Ge1": -0.27, "Ge2": -0.24, "Ge3": -0.35}, "mean_basin_volumes_Å3": {"Mn": 12.4, "Fe": 11.3, "Ge": 16.1}}, "ground_state": {"method": "r²SCAN", "program": "our DFT code", "energy_above_hull_meV_per_atom": 37, "magnetic_order": "ferromagnetic"}, "run_times": {"this_property": ["Our DFT code, r²SCAN single point with Bader charges (13 atoms, 540 k-points, spin-polarised): 52 s on 16 vCPUs (AMD EPYC)."]}}